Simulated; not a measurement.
{"formula": "Cs2LiPbBr5", "space_group": "Cmc2_1", "property": "orbital make-up of the electronic states", "method": {"name": "r²SCAN+rVV10, with Löwdin's projections of the states", "program": "our DFT code", "known_error": "In our tests on 61 crystals, our DFT code and VASP agreed within 0.05 eV on a centre and 1 point on a share nine times in ten, but another choice of orbitals often changes a share by 10 to 60% of itself, and typically moves a centre by 0.1 eV, or by 0.3 for an early metal's d and 0.7 for a metal's p."}, "notes": ["Our DFT code projects the states on free atoms' orbitals, made orthogonal by Löwdin's method, and our own script averages over energy, so counts and shares are approximate.", "A shell's centre is the mean energy of the middle 80% of its filled states, over all its element's atoms, and its marks are the means around their 10% and 90% points. Its count includes its share of the bonds, so a formally empty shell has one too.", "Energies are from the valence-band top, and states are counted down to −17 eV. A shell may have gaps between its marks, so its centre is a mean and needn't be a level. Weight in a distant band can pull a mark far out, and the centre too.", "The shares of the highest filled and the lowest empty state are means over any states that are degenerate with them. Those within 0.3 eV can differ, since a flatter band nearby can outweigh that state.", "The rest of the states lies in shells that aren't named, such as most elements' outer s, or in no orbital, as between the atoms. Most metals' empty p shells aren't projected on, so their neighbours' counts and shares take in part of that weight.", "The empty d shell of Cs isn't projected on, so the other atoms' shares take in part of that weight.", "These states are calculated without spin–orbit coupling, which would split Br 4p, Cs 5p and Pb 6p.", "The remaining notes are on the crystal's structure and ground state.", "Without spin–orbit coupling, the gap in r²SCAN+rVV10 of a halide of Tl or Pb is typically about 10% too narrow.", "With spin–orbit coupling a gap in r²SCAN+rVV10 is usually too narrow, so it needn't be nearer the real one than the gap without."], "structure": {"cell": {"a": 4.566, "b": 20.52, "c": 14.052}, "sites": [["Cs", "4a", 0, 0.104, 0], ["Cs", "4a", 0, 0.127, 0.38], ["Li", "4a", 0, 0.439, 0.2362], ["Pb", "4a", 0, 0.2102, 0.6703], ["Br", "4a", 0, 0.0596, 0.6471], ["Br", "4a", 0, 0.2806, 0.0278], ["Br", "4a", 0, 0.3138, 0.3137], ["Br", "4a", 0, 0.3514, 0.6867], ["Br", "4a", 0, 0.499, 0.3858]], "relaxed_in": "r²SCAN+rVV10", "starting_structure": "a calculated one from the Alexandria database"}, "values": {"filled_shells": {"Cs 5p": {"electrons_per_atom": 6.0, "centre_eV": -6.56, "lower_mark_eV": -6.7, "upper_mark_eV": -6.4}, "Pb 6s": {"electrons_per_atom": 2.0, "centre_eV": -6.26, "lower_mark_eV": -7.4, "upper_mark_eV": -0.3}, "Pb 6p": {"electrons_per_atom": 1.4, "centre_eV": null, "lower_mark_eV": null, "upper_mark_eV": -1.8}, "Br 4p": {"electrons_per_atom": 5.6, "centre_eV": -1.18, "lower_mark_eV": -2.3, "upper_mark_eV": -0.3}}, "shares_within_0.3_eV_of_the_valence_band_top_percent": {"Br 4p": 86, "Pb 6s": 12, "the rest": 2}, "shares_within_0.3_eV_of_the_conduction_band_bottom_percent": {"Pb 6p": 76, "Br 4p": 10, "the rest": 13}, "shares_of_the_highest_filled_state_percent": {"Br 4p": 82, "Pb 6s": 17, "the rest": 1}, "shares_of_the_lowest_empty_state_percent": {"Pb 6p": 76, "Br 4p": 8, "the rest": 16}}, "ground_state": {"method": "r²SCAN+rVV10", "program": "our DFT code", "energy_above_hull_meV_per_atom": 21, "magnetic_order": "none"}, "notes_on_the_results": {"notes": ["Part of Pb 6p lies far down, among the s bands, which pull its lower mark down to −13.4 eV, and can pull its centre too, which comes out at −3.36 eV, so neither is given as a value.", "The highest energy at which Cs 5p holds most of the states is −6.35 eV, and the next band begins 3.55 eV above that."]}, "run_times": {"this_property": ["Our DFT code, r²SCAN+rVV10 single point with density of states (18 atoms, 108 k-points, 676-point k-mesh for the density of states): 4.7 min on 16 vCPUs (Intel Xeon)."]}}